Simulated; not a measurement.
{"formula": "TlCl3", "space_group": "C2/m", "property": "one free layer's structure and bands, and the energy to peel it off the crystal", "method": {"name": "r²SCAN+rVV10, with HSE06 for the gap that is marked so", "program": "dft", "known_error": "In our tests its exfoliation energies lay within the wide scatter of measurements for three crystals and 35% under the one measurement for a fourth, the gaps of 11 monolayers were on average a fifth narrower than tunnelling spectra give on a substrate (which itself narrows them), and the ionisation energies of three dichalcogenides were within 0.15 eV of the usual values on a substrate, so that with the narrow gaps their affinities came out 0.4 to 0.6 eV too large, while wide-gap BN's ionisation energy was 1.5 eV too small. Those tests were all without HSE06."}, "notes": ["The layer's other figures leave out spin–orbit coupling.", "The shortest contact between the crystal's layers is Cl–Cl.", "The layer was relaxed with about 14 Å of vacuum between its images, keeping its symmetry, and wasn't tested for distortions or unstable vibrations. Its cell is converged to about 0.3% by its stress, with any steps made between relaxations in fixed cells.", "The space group and the ground state are the bulk crystal's, as are the sizes of the errors in the later notes, though their warnings about the method hold for the layer too.", "The remaining notes are on the crystal's structure and ground state.", "The gap of a halide in r²SCAN+rVV10 is typically 25 to 35% too narrow, by our tests."], "caution": "Some of these results are doubtful; see the notes after them.", "values": {"exfoliation_energy_meV_per_Å2": 11.1, "exfoliation_energy_meV_per_atom": 52, "layer_band_gap_eV": 3.01, "layer_gap_is_direct": true, "layer_valence_top_at": "Γ", "layer_conduction_bottom_at": "Γ", "layer_band_gap_hse06_eV": 3.77, "layer_band_gap_with_spin_orbit_eV": 3.0, "layer_ionisation_energy_eV": 8.45, "layer_electron_affinity_eV": 5.45, "layer_magnetic_order": "none", "layer_thickness_between_outermost_nuclei_Å": 2.98, "layer_strain_when_freed_percent": 0.0, "layer_spacing_in_the_crystal_Å": 5.92, "shortest_contact_between_layers_Å": 3.63}, "structure": {"free_layer": {"layer_group_in_its_standard_setting": "p-31m", "cell": {"a": 6.571, "b": 6.571, "gamma": 120.0}, "columns": ["element", "x", "y", "height_Å"], "atoms": [["Tl", 0.3333, 0.6667, 0.0], ["Tl", 0.6667, 0.3333, 0.0], ["Cl", 0.0, 0.6502, -1.491], ["Cl", 0.3498, 0.3498, -1.491], ["Cl", 0.6502, 0.0, -1.491], ["Cl", 0.0, 0.3498, 1.491], ["Cl", 0.3498, 0.0, 1.491], ["Cl", 0.6502, 0.6502, 1.491]], "relaxed_in": "r²SCAN+rVV10"}, "bulk_crystal": {"cell": {"a": 6.576, "b": 11.373, "c": 6.296, "beta": 109.95}, "sites": [["Tl", "4g", 0, 0.1664, 0], ["Cl", "4i", 0.2326, 0, 0.2535], ["Cl", "8j", 0.2457, 0.1731, 0.7511]], "relaxed_in": "r²SCAN+rVV10", "starting_structure": "a calculated one from the Materials Project"}}, "ground_state": {"method": "r²SCAN+rVV10", "program": "dft", "energy_above_hull_meV_per_atom": 0, "magnetic_order": "none"}, "notes_on_the_results": {"notes": ["Where the edges lie is less sure than the gap, since other valleys may come close.", "In HSE06, by the DFT code, at the same positions and without spin–orbit coupling, the layer's gap is 3.77 eV, direct or nearly so. The crystal's gap in HSE06 is 3.31 eV.", "In the DFT code's r²SCAN+rVV10, the layer's gap is 3.00 eV with spin–orbit coupling and 3.01 eV without."]}, "run_times": {"this_property": ["r²SCAN+rVV10 single point, 10 runs (8 atoms): from 6 s (16 k-points, cell with vacuum) to 13 s (80 k-points) on 4 vCPUs (AMD EPYC), summing to 88 s.", "r²SCAN+rVV10 relaxation in a fixed cell, 3 runs (8 atoms, 16 k-points, cell with vacuum, 4 steps): 7 to 9 s each on 16 vCPUs (AMD EPYC), summing to 25 s.", "r²SCAN+rVV10 single point with band energies, 4 runs (8 atoms, 16 k-points, cell with vacuum): from 6 s (bands at 7 k-points) to 14 s (bands at 18 k-points) on 4 vCPUs (AMD EPYC), summing to 38 s.", "HSE06 single point with band energies, 2 runs (8 atoms): 11 s (36 k-points, bands at 4 k-points) and 23 s (12 k-points, bands at 6 k-points, cell with vacuum) on 16 vCPUs (AMD EPYC).", "r²SCAN+rVV10+SOC single point with band energies (8 atoms, 12 k-points, bands at 8 k-points, cell with vacuum): 7 s on 16 vCPUs (AMD EPYC).", "Together these used 26 vCPU-minutes."]}}